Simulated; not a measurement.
{"formula": "Zr2FePdSb2", "space_group": "I-42d", "property": "Mössbauer parameters", "of": {"nucleus": "121Sb"}, "method": {"name": "r²SCAN", "program": "dft", "known_error": "In our tests its isomer shifts missed 16 measured ones by 0.5 mm/s on average, and its quadrupole couplings missed 83 measured ones of various elements, three of them Sb's, by 10% in the median."}, "notes": ["The parameters are for atoms at rest. Velocities are for the γ ray of 37.13 keV. The coupling is eQVzz, for the ground level's tabulated quadrupole moment Q of −543 mb (Stone, IAEA, INDC(NDS)-0833, 2021).", "The isomer shift is against InSb, from the density at the nucleus by a straight line that is fitted to the measured shifts of 16 sites. In our tests that line put InSb itself at +0.47 mm/s, and not at zero. How well it ranks similar crystals hasn't been tested.", "Spin–orbit coupling is left out, which can move the gradients at and beside Sb. In our tests it moved some heavy elements' by next to nothing, and Bi's in Bi₂Se₃ by over half.", "Where the asymmetry is near 1, the signs and Vzz's axis say little."], "caution": "The crystal's structure or ground state is in some doubt; see the notes after the results.", "values": {"sites": {"Sb": {"isomer_shift_mm_per_s": 2.58, "quadrupole_coupling_mm_per_s": 1.53, "Vzz_1e21_V_per_m2": -3.5, "asymmetry": 0.84, "Vzz_axis": "at 34° to its shortest bond (to Fe)"}}}, "structure": {"cell": {"a": 6.241, "c": 12.358}, "sites": [["Zr", "8d", 0.2376, 0.25, 0.125], ["Fe", "4a", 0, 0, 0], ["Pd", "4b", 0, 0, 0.5], ["Sb", "8d", 0.7644, 0.25, 0.125]], "relaxed_in": "r²SCAN", "starting_structure": "a calculated one from the Open Quantum Materials Database"}, "ground_state": {"method": "r²SCAN", "program": "dft", "energy_above_hull_meV_per_atom": 0, "magnetic_order": "none"}, "notes_on_the_results": {"notes": ["By Löwdin's projections, Sb's valence shell holds 1.50 s and 3.76 p electrons, of which the p orbital along the axis of Vzz holds 1.25 electrons, and the two across it 1.25 each on average. These counts move charge from anions to cations, so they compare only between sites with like neighbours, and to about 0.03 electron. In our tests an imbalance of under 0.2 electron followed the gradient poorly. In a few test crystals an s electron was worth about −19 mm/s of shift, and a p electron +1.", "The remaining notes are on the crystal's structure and ground state.", "Without spin–orbit coupling, a narrow gap in r²SCAN of a compound of Sb, Te, Hg or Tl can be too wide as well as too narrow."]}, "run_times": {"this_property": ["r²SCAN single point with electric field gradients (12 atoms, 147 k-points): 21 s on 4 vCPUs (AMD EPYC).", "r²SCAN single point (12 atoms, 147 k-points): 32 s on 4 vCPUs (AMD EPYC).", "Together these used 3.5 vCPU-minutes."]}}